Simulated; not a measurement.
{"formula": "HfNi7As2", "space_group": "I4/mmm", "property": "Bader charges", "method": {"name": "r²SCAN, with Bader's analysis of the density", "program": "our DFT code", "known_error": "In our tests on over 100 crystals, our DFT code's and VASP's mean charges of an element differed by 0.01 e in the median, and by about 0.3 e at most, in perchlorates, where our DFT code's match a calculation with all the electrons."}, "notes": ["Sites are numbered by element in the order of the structure's list, and are given only where an element's atoms differ by 0.05 e or more.", "A Bader charge is not an oxidation state: in a salt it's usually smaller, and in an alloy it also counts how the atoms share the space.", "Our own script averages the atoms' charges, and gives any maximum of the density on a bond between two like atoms of a non-metal or metalloid to those atoms.", "Electrons between the atoms, as in an electride, count as an atom's unless the density has a maximum there.", "The values leave out spin–orbit coupling."], "caution": "The crystal's structure or ground state is in some doubt; see the notes after the results.", "structure": {"cell": {"a": 3.707, "c": 18.946}, "sites": [["Hf", "2a", 0, 0, 0], ["Ni", "2b", 0, 0, 0.5], ["Ni", "4d", 0, 0.5, 0.25], ["Ni", "8g", 0, 0.5, 0.0981], ["As", "4e", 0, 0, 0.3259]], "relaxed_in": "r²SCAN", "starting_structure": "a calculated one from the Alexandria database"}, "values": {"mean_charges_e": {"Hf": 1.61, "Ni": -0.15, "As": -0.29}, "charges_of_unlike_sites_e": {"Ni1": -0.49, "Ni2": 0.16, "Ni3": -0.22}, "mean_basin_volumes_Å3": {"Hf": 12.1, "Ni": 12.4, "As": 15.6}}, "ground_state": {"method": "r²SCAN", "program": "our DFT code", "energy_above_hull_meV_per_atom": 47, "magnetic_order": "ferromagnetic", "kind_of_order_is_decided_in_this_method": false}, "notes_on_the_results": {"notes": ["The remaining notes are on the crystal's structure and ground state.", "The magnetic order is undecided, since the lowest states are too close to rank with confidence. DFT often gives a metal weak moments that the real one lacks, so this one's may not be real."]}, "run_times": {"this_property": ["Our DFT code, r²SCAN single point with Bader charges (10 atoms, 784 k-points, spin-polarised): 47 s on 16 vCPUs (AMD EPYC)."]}}